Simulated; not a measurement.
{"material": "amorphous Zn₄₉Ga₂₅Zr₂₀In₆ oxide", "family": "amorphous oxide semiconductors", "design": {"base": "Zn", "second": "In", "second_percent": 6, "third": "Ga", "third_percent": 25, "fourth": "Zr", "fourth_percent": 20}, "nominal_atomic_percent": {"Ga": 10.62, "In": 2.55, "O": 57.54, "Zn": 20.81, "Zr": 8.49}, "method": "One cell of this glass, which learned potentials quenched from the melt and DFT then relaxed. One cell's values scatter about the glass's. Springs kept the hot anions from pairing. So fast a quench leaves more disorder than a real glass has, and the composition may really crystallise or unmix. VASP then calculated the cells in r²SCAN+rVV10 at one k-point, without spin. A cell counts as relaxed if no force is over 0.15 eV/Å. A learned potential proposes how the ions follow a strain or a field, and directions in which it slides are pinned. That can leave one cell's modulus a fifth too high. The moduli are Voigt's averages, an upper bound. Neighbours are counted within 1.32 times the cation's usual distance to its three nearest anions, and their means are over the cations. The mean bond length averages each kind of bond's median. The formation energy is from the elements' crystals and molecules, whose runs had their own cutoff and k-meshes, with no correction. The electrons' responses are plain r²SCAN's. The spectrum is of independent electrons on a finer mesh, with the empty bands raised by HSE06's shift. Tauc's line is fitted where α is 30,000 to 200,000 per cm, and no gap is given where it ends well below the cells' lowest transitions. The index is at 633 nm, from ε∞ in a finite field, with that spectrum's dispersion.", "check_against_measurements": {"summary": "Against measurements on dense films and bulk glasses of oxides and oxynitrides, this method's mean error, and its root-mean-square error in a change, were: density 1% low and 5% (45 cases); Young's modulus 18% low and 21% (29 cases); index 1% high and 3% (34 cases); dielectric constant κ 3% low and 37% (76 cases); Tauc gap 13% low and 23% (31 cases, and 1 with no value). Over amorphous materials of all sorts, they were 1% high and 2% for 50 bond lengths, and 1% high and 13% for 53 coordination numbers. No formation energy or thermal conductivity was compared.", "properties": {"density": {"bar": "met", "least_change_taken_as_resolved": "12%"}, "Young's modulus": {"bar": "missed, with an error in a change of 21% (23% among films), against a bar of 11% and 64% for predicting no change", "least_change_taken_as_resolved": "26%"}, "refractive index": {"bar": "missed, with an error in a change of 4.1% among films, against a bar of 3.5% and 19% for predicting no change", "least_change_taken_as_resolved": "7%"}, "dielectric constant κ": {"bar": "missed, with an error in a change of 37% (45% among films), against a bar of 15% and 90% for predicting no change", "least_change_taken_as_resolved": "57%"}, "mean bond length": {"bar": "missed, with an error in a change of 2.7% among films, against a bar of 2% and 22% for predicting no change", "least_change_taken_as_resolved": "4%"}, "mean coordination number": {"bar": "missed, with an error in a change of 13% (15% among films), against a bar of 10% and 69% for predicting no change", "least_change_taken_as_resolved": "17%"}}}, "atoms_in_the_cell": {"Ga": 10, "In": 2, "O": 56, "Zn": 20, "Zr": 9}, "density_g_per_cm3": 5.215, "youngs_modulus_gpa": 97.895, "mean_coordination": 4.634, "mean_bond_length_angstrom": 1.996, "formation_energy_ev_per_atom": -2.219, "bulk_modulus_gpa": 98.904, "shear_modulus_gpa": 36.664, "failures": [], "structure_from_the_learned_potential": {"cubic_cell_side_angstrom": 10.861, "positions_angstrom": {"Ga": [[10.494, 3.87, 4.905], [10.454, 7.684, 9.505], [5.784, 3.822, 0.836], [3.478, 2.752, 6.025], [5.965, 0.807, 7.064], [3.585, 0.199, 0.46], [2.321, 5.507, 5.519], [5.026, 6.054, 6.412], [9.66, 5.508, 7.536], [1.133, 1.797, 10.731]], "In": [[4.713, 7.925, 0.129], [1.899, 8.333, 4.065]], "O": [[3.772, 4.335, 5.108], [2.746, 1.394, 1.667], [4.01, 4.794, 9.106], [6.248, 0.139, 8.764], [0.07, 1.17, 1.337], [3.854, 7.918, 9.162], [10.347, 2.387, 6.031], [2.277, 3.083, 7.386], [4.411, 3.984, 2.041], [2.662, 0.983, 9.927], [8.487, 0.238, 10.35], [3.226, 9.289, 0.711], [0.056, 9.384, 10.161], [1.833, 3.481, 10.375], [8.611, 8.681, 8.447], [4.821, 6.836, 1.849], [1.276, 6.749, 10.06], [4.623, 2.05, 7.301], [7.25, 2.674, 1.244], [5.763, 6.665, 4.715], [10.744, 1.672, 9.301], [10.548, 7.152, 7.698], [5.452, 0.191, 0.671], [3.242, 6.357, 6.883], [10.814, 8.246, 4.927], [9.348, 4.481, 3.502], [5.408, 1.401, 3.618], [9.632, 6.745, 0.021], [7.462, 1.623, 6.328], [5.105, 2.667, 10.335], [0.478, 2.898, 3.41], [6.304, 5.285, 10.775], [2.874, 9.087, 5.857], [2.785, 6.447, 3.971], [8.254, 9.799, 5.234], [6.468, 4.451, 3.701], [8.239, 6.878, 2.868], [5.654, 7.794, 7.014], [0.611, 5.113, 5.768], [7.529, 2.885, 8.995], [8.577, 1.761, 3.593], [0.71, 8.127, 2.225], [5.435, 10.35, 5.887], [8.079, 7.34, 5.845], [8.104, 5.795, 8.621], [9.991, 3.808, 0.488], [6.088, 4.748, 7.035], [10.674, 0.13, 4.084], [8.851, 4.661, 6.071], [6.797, 8.184, 0.001], [2.854, 1.648, 4.683], [2.558, 10.188, 3.421], [10.524, 4.32, 8.604], [8.963, 9.287, 1.932], [10.06, 10.574, 6.985], [6.107, 9.112, 3.273]], "Zn": [[3.658, 10.645, 5.03], [6.06, 4.667, 8.964], [7.531, 3.433, 6.991], [9.305, 3.126, 9.656], [0.487, 4.953, 10.387], [7.368, 9.562, 9.607], [1.541, 8.415, 0.487], [7.301, 7.288, 7.826], [5.719, 10.778, 2.545], [0.438, 2.736, 7.68], [2.832, 6.283, 8.939], [7.253, 8.31, 1.927], [9.985, 9.285, 3.506], [9.884, 7.292, 1.849], [10.063, 10.76, 8.9], [7.835, 6.341, 10.559], [9.855, 10.429, 0.738], [3.929, 2.345, 2.903], [3.717, 8.47, 7.375], [6.854, 2.592, 3.377]], "Zr": [[6.486, 8.739, 5.2], [9.17, 0.87, 5.389], [6.779, 1.416, 10.311], [7.866, 5.693, 4.407], [9.663, 2.898, 2.214], [1.402, 0.982, 3.228], [4.592, 5.616, 3.286], [9.651, 8.656, 6.475], [3.402, 2.933, 9.135]]}}, "structure_relaxed_by_dft": {"cubic_cell_side_angstrom": 10.796, "positions_angstrom": {"Ga": [[10.343, 3.805, 4.837], [10.333, 7.665, 9.43], [5.869, 3.731, 0.876], [3.426, 2.766, 5.994], [5.938, 0.867, 7.019], [3.581, 0.182, 0.457], [2.217, 5.546, 5.485], [4.889, 5.977, 6.343], [9.907, 5.446, 7.356], [1.186, 1.789, 10.79]], "In": [[4.647, 7.829, 0.058], [1.932, 8.337, 3.989]], "O": [[3.775, 4.432, 5.206], [2.63, 1.416, 1.582], [3.828, 4.873, 9.087], [6.264, 0.1, 8.655], [10.766, 1.156, 1.377], [3.738, 8.021, 9.058], [10.258, 2.344, 6.028], [2.246, 3.071, 7.364], [4.424, 3.906, 2.0], [2.703, 0.991, 9.834], [8.447, 0.132, 10.271], [3.233, 9.216, 0.754], [0.069, 9.349, 10.127], [1.877, 3.479, 10.446], [8.611, 8.453, 8.417], [4.791, 6.776, 1.806], [1.252, 6.763, 10.062], [4.596, 2.097, 7.268], [7.373, 2.613, 1.12], [5.679, 6.606, 4.658], [10.738, 1.678, 9.336], [10.658, 7.156, 7.619], [5.446, 0.3, 0.647], [3.12, 6.434, 6.823], [0.024, 8.228, 4.946], [9.16, 4.386, 3.439], [5.242, 1.22, 3.647], [9.558, 6.758, 0.051], [7.278, 1.823, 6.092], [5.192, 2.761, 10.137], [0.364, 2.888, 3.382], [6.306, 5.233, 10.74], [3.182, 9.022, 5.57], [2.677, 6.366, 3.867], [8.182, 9.737, 5.254], [6.329, 4.302, 3.81], [8.132, 6.747, 2.804], [5.657, 7.682, 6.987], [0.514, 5.081, 5.758], [7.675, 2.714, 8.86], [8.377, 1.653, 3.579], [0.654, 8.13, 2.228], [5.476, 10.308, 5.887], [8.047, 7.266, 5.763], [8.31, 5.62, 8.516], [9.941, 3.87, 0.525], [6.064, 4.829, 7.116], [10.559, 0.12, 4.101], [8.814, 4.636, 5.991], [6.714, 8.092, 10.746], [2.793, 1.784, 4.571], [2.489, 10.208, 3.322], [10.662, 4.3, 8.554], [8.794, 9.246, 2.0], [9.938, 10.516, 7.008], [6.064, 9.06, 3.251]], "Zn": [[3.858, 10.668, 4.707], [5.776, 4.674, 8.996], [7.57, 3.556, 7.096], [9.341, 3.241, 9.596], [0.563, 4.959, 10.411], [7.329, 9.411, 9.466], [1.517, 8.403, 0.487], [7.295, 6.961, 7.686], [5.97, 10.748, 2.446], [0.438, 2.605, 7.663], [2.682, 6.388, 8.805], [7.126, 8.16, 1.878], [9.903, 9.19, 3.511], [9.789, 7.227, 1.878], [10.05, 10.735, 8.908], [7.85, 6.208, 10.402], [9.766, 10.297, 0.785], [3.881, 2.293, 2.833], [3.786, 8.528, 7.253], [6.667, 2.43, 4.151]], "Zr": [[6.409, 8.669, 5.184], [9.087, 0.837, 5.362], [6.835, 1.381, 10.175], [7.752, 5.618, 4.378], [9.377, 2.832, 2.124], [1.298, 1.031, 3.209], [4.513, 5.558, 3.242], [9.591, 8.587, 6.466], [3.349, 2.946, 9.114]]}}, "run_times": ["melt and quench on the learned potential PET-MAD-S 1.6 (with VASP's single points, to correct its pressure), 6 runs (97 to 101 atoms): 1,856 to 3,641 s each on 16 vCPUs (AMD EPYC, Intel Xeon).", "r²SCAN+rVV10 relaxation in VASP, 6 runs (97 to 101 atoms): 515 to 3,466 s each on 16 vCPUs (AMD EPYC, Intel Xeon).", "r²SCAN response to a field in VASP, 4 runs (99 to 101 atoms): 1,256 to 2,846 s each on 16 vCPUs (AMD EPYC, Intel Xeon).", "r²SCAN+rVV10 force constants in VASP, 4 runs (99 to 101 atoms): 1,312 to 2,211 s each on 16 vCPUs (AMD EPYC, Intel Xeon).", "r²SCAN+rVV10 elastic constants in VASP, 6 runs (97 to 101 atoms): 2,069 to 4,597 s each on 16 vCPUs (AMD EPYC, Intel Xeon).", "HSE06 levels in VASP, 4 runs (99 to 101 atoms): 214 to 320 s each on 16 vCPUs (AMD EPYC, Intel Xeon).", "r²SCAN optical spectrum in VASP, 4 runs (99 to 101 atoms): 1,417 to 2,806 s each on 16 vCPUs (AMD EPYC, Intel Xeon)."]}